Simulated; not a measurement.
{"formula": "C5H4BaN2O5", "space_group": "P-1", "property": "effective masses", "method": {"name": "r²SCAN+rVV10 without spin–orbit coupling or phonons, as the bare bands' conductivity masses, averaged over each edge's carriers at 300 K", "program": "The DFT code and BoltzTraP2 26.3.1"}, "notes": ["A carrier's mass is the harmonic mean over directions.", "The distance to the next band is the least at one k-point, among the states within 0.1 eV of the edge.", "A density-of-states mass gives the effective density of states at 300 K, and can lie under the conductivity mass where a band isn't parabolic.", "Values are capped at 50 mₑ. A heavier mass is only rough, and the interpolation's noise can make it far too light.", "Coordinates of k are in the reciprocal axes of the conventional cell.", "The remaining notes are on the crystal's structure and ground state.", "The gap in r²SCAN+rVV10 is typically 20 to 30% too narrow, by our tests."], "caution": "Some of these results are doubtful; see the notes after them.", "structure": {"cell": {"a": 6.972, "b": 9.753, "c": 11.356, "alpha": 75.06, "beta": 74.82, "gamma": 86.28}, "sites": [["Ba", "2i", 0.1177, 0.3195, 0.1549], ["Ba", "2i", 0.3838, 0.5575, 0.3526], ["C", "2i", 0.0509, 0.2573, 0.4933], ["C", "2i", 0.1525, 0.6711, 0.0816], ["C", "2i", 0.1665, 0.1268, 0.4859], ["C", "2i", 0.1809, 0.0125, 0.5862], ["C", "2i", 0.1907, 0.8257, 0.0502], ["C", "2i", 0.2653, 0.9218, 0.9363], ["C", "2i", 0.2773, 0.0503, 0.9679], ["C", "2i", 0.2928, 0.9133, 0.5307], ["C", "2i", 0.3488, 0.7695, 0.5928], ["C", "2i", 0.3604, 0.1871, 0.881], ["O", "2i", 0.0612, 0.7368, 0.4013], ["O", "2i", 0.0698, 0.3562, 0.3933], ["O", "2i", 0.1344, 0.6168, 0.9957], ["O", "2i", 0.1421, 0.6018, 0.1931], ["O", "2i", 0.2288, 0.4485, 0.617], ["O", "2i", 0.2746, 0.7312, 0.711], ["O", "2i", 0.3466, 0.2965, 0.9231], ["O", "2i", 0.4428, 0.1847, 0.7685], ["O", "2i", 0.4604, 0.6966, 0.5267], ["O", "2i", 0.4808, 0.4168, 0.1555], ["N", "2i", 0.1625, 0.8983, 0.1406], ["N", "2i", 0.2119, 0.035, 0.0931], ["N", "2i", 0.2644, 0.1012, 0.3745], ["N", "2i", 0.3392, 0.9714, 0.4044], ["H", "2i", 0.117, 0.8554, 0.2361], ["H", "2i", 0.1209, 0.0026, 0.6856], ["H", "2i", 0.1221, 0.5195, 0.6225], ["H", "2i", 0.1558, 0.3599, 0.6489], ["H", "2i", 0.3092, 0.9, 0.8446], ["H", "2i", 0.4229, 0.9257, 0.3354], ["H", "2i", 0.449, 0.4976, 0.898], ["H", "2i", 0.4161, 0.6433, 0.8116]], "relaxed_in": "r²SCAN+rVV10", "starting_structure": "a measured one from the Crystallography Open Database"}, "values": {"electron_mass_mₑ": 13, "electron_masses_by_direction_mₑ": {"at 10° from a": 6.1, "at 7° from b": 19, "at 4° from the normal to the ab plane": 45}, "electron_density_of_states_mass_mₑ": 7.2, "effective_density_of_conduction_states_at_300_K_per_cm3": 4.9e+20, "conduction_bottom_at": "zone-boundary point k = (0.5, 0.5, 0.5)", "distance_to_the_next_conduction_band_eV": 0.17, "hole_mass_mₑ": 18, "hole_masses_by_direction_mₑ": {"at 2° from a": 6.6, "at 6° from b": "over 50", "at 2° from the normal to the ab plane": "over 50"}, "hole_density_of_states_mass_mₑ": 13, "effective_density_of_valence_states_at_300_K_per_cm3": 1.2e+21, "valence_top_at": "near k = (0.43, 0.19, 0.52)", "distance_to_the_next_valence_band_eV": 0.0}, "ground_state": {"method": "r²SCAN+rVV10", "program": "dft", "energy_above_hull_meV_per_atom": 152, "magnetic_order": "none"}, "notes_on_the_results": {"notes": ["The valence band comes within 0.02 eV of its top at the zone-boundary point k = (0.5, 0.5, 0.5) too.", "Holes, whose edge lies at a point near k = (0.43, 0.19, 0.52): 6.59 mₑ at 2° from a, 71 at 6° from b and 550 at 2° from the normal to the ab plane, with a harmonic mean of 17.9. Their band comes within 0.02 eV of that edge at the zone-boundary point k = (0.5, 0.5, 0.5), where the gap counts as direct. Their density-of-states mass, with all bands and valleys, is 13.4 mₑ. At the edge's own wavevector, the next band lies 0.08 eV lower. Among the states within 0.1 eV of the edge, that vertical distance falls to zero."], "on_the_method": {"known_error": "We have no test on bands as narrow as its electrons' and holes', whose masses depend strongly on the functional, and whose real carriers often hop as small polarons."}}, "run_times": {"this_property": ["r²SCAN+rVV10 single point with band energies, 6 runs (68 atoms, 18 k-points): from 15 s (bands at 1 k-point) to 2.0 min (bands at 289 k-points) on 16 vCPUs, summing to 6.8 min.", "BoltzTraP2, band interpolation and Boltzmann transport (68 atoms, 16 bands, 334 irreducible k-points): 6 s on 4 vCPUs (AMD EPYC).", "Together these used 1.8 vCPU-hours."]}}